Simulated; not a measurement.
{"material": "amorphous Hf₂Si₂O₅N₂", "defect": "O vacancy", "method": "These results are calculated by density functional theory, in the hybrid HSE06 unless a key names another functional. The film is modelled by 6 periodic cells, with no surface, which were chosen from 12 for a low energy, a wide gap and few dangling bonds. First the learned potential PET-MAD-S 1.6 quenched them from the melt at about 70 K/ps, with springs to keep hot anions from pairing. r²SCAN then aged each by keeping whichever of over 100 local disturbances lowered it, and r²SCAN+rVV10 relaxed it to zero stress. Plain r²SCAN then relaxed its atoms once more. Each site is a random O atom of a cell. The film only relaxes about the defect, and isn't melted or annealed with it. The search can move the defect by a bond or more, and to another place at each charge. Our plane-wave PAW DFT code relaxed each charge at fixed volume and spin, first in r²SCAN (500 eV) from distorted starts and from the neighbouring charges' structures, and then in HSE06 (450 eV) from the best of those, at Γ. Spin–orbit coupling and zero-point motion are left out. Charged cells have Kumagai and Oba's correction, and vertical levels that of Gake et al., both in our own code, with the film's dielectric constants from perturbation theory in r²SCAN, at Γ in one to three of its cells.", "known_error": "In our tests, mostly on vacancies, H and main-group guests in oxides and nitrides, a site's thermodynamic level in HSE06 moved by 0.05 eV in VASP at the same structures (root mean square), by 0.2 in a cell four times as large, and by 0.2 with 60% more starts, which moved a mean of six sites by 0.1. Most hardly moved, and a few by 1 eV or more. Those starts moved HSE06's vertical levels by 0.4 eV, and formation energies in both HSE06 and r²SCAN by 0.2, apart from two sites in Si₃N₄. Where we compared them, HSE06's gaps of such cells lay from about 1.5 eV under measured ones (SiO₂ and AlN) to about 1 over (Nb₂O₅), so whether a level near an edge is in a real film's gap isn't settled.", "check_against_measurements": "We found no measured level of an identified defect in an amorphous nitride. In HSE06, eleven vertical levels in amorphous oxides were 0.9 eV from measured absorption, photoemission and detrapping energies (root mean square), which misses our bar of 0.6, though an absorption also has the attraction that these leave out. The error in a change was 1.2 eV, against 2.1 for predicting none. HSE06's thermodynamic levels in two silicate glasses failed against redox potentials in melts: under 80% of pairs were in order, and changes were worse than predicting none. A melt compensates each charge and these cells don't, and the errors follow the defect's charge, by about 1 eV for each unit.", "definitions": "A level is the Fermi level at which two relaxed charges are equal in energy, whatever barrier lies between them. A vertical level keeps the atoms of its first charge, and has no attraction between electron and hole. Each method's edges are its own highest filled and lowest empty levels of the same cell with nothing added. They can be tail states, and they and the film's own traps can lie on the miscoordinated atoms that a fast quench leaves. U is the level at which a charge gains an electron less that at which it loses one. It is given only at sites where every carrier is on or beside the defect, so its mean needn't be the difference of the mean levels. A carrier counts as spread if under about half of it lies in a sphere of 15 atoms' volume. So small a cell can't hold a shallow, hydrogen-like state. A state with no unpaired electron is spin-restricted. Each method has its own state of each charge, which is the lowest that it found, except that one with a spread carrier has to be 0.7 eV lower to count, and one with a carrier trapped elsewhere 0.5 eV. Charges that weren't tried can be lower, as the film itself can trap further carriers. A bond is any contact within 0.45 Å of the covalent radii's sum that no third atom bridges at over 80°. Formation energies have the Fermi level at the method's own valence edge, and exchange atoms with O₂ molecules. They leave out what the glass itself gained, where undoing the defect shows a gain. That as first relaxed is of the vacancy where it was made, with no search. An atom's spin or share is that in its Voronoi cell.", "charges_tried": ["+2", "+1", "0", "−1", "−2"], "site": "4 of 6", "place_angstrom": [6.83, 10.48, 4.31], "bonds_of_the_O_that_was_there_in_r2scan": "Si at 1.65, Hf at 2.06, Hf at 2.16 Å", "the_host_cells_atoms_by_number_of_bonds_in_r2scan": {"Hf": {"5": 7, "6": 10, "7": 2, "9": 1}, "N": {"3": 12, "4": 8}, "O": {"2": 21, "3": 29}, "Si": {"4": 19, "5": 1}}, "structure_before_relaxing_made_from_the_r2scan_host": {"lattice_angstrom": [[10.876, -0.064, -0.208], [-0.064, 11.077, -0.252], [-0.207, -0.256, 11.695]], "positions_angstrom": {"Hf1": [4.78, 10.76, 4.33], "Hf2": [4.6, 4.97, 7.13], "Hf3": [8.33, 6.34, 6.22], "Hf4": [5.16, 3.08, 9.85], "Hf5": [0.09, 10.51, 6.63], "Hf6": [8.18, 7.62, 2.85], "Hf7": [7.34, 10.61, 2.22], "Hf8": [6.65, -0.38, 10.93], "Hf9": [1.3, 1.28, 0.93], "Hf10": [2.22, 3.99, 10.44], "Hf11": [4.92, 8.63, 1.07], "Hf12": [3.78, 6.69, 9.64], "Hf13": [10.32, 2.46, 8.62], "Hf14": [0.69, 7.73, 10.58], "Hf15": [10.52, 0.1, 3.29], "Hf16": [7.01, 2.77, 0.82], "Hf17": [1.5, 6.82, 6.31], "Hf18": [8.03, 11.08, 7.68], "Hf19": [4.77, 5.28, 1.6], "Hf20": [4.99, 7.99, 6.64], "N21": [1.23, 8.74, 6.93], "N22": [5.94, 4.15, 11.49], "N23": [5.22, 6.91, -0.14], "N24": [10.38, 5.94, 6.03], "N25": [1.42, 2.44, 9.31], "N26": [2.34, 0.2, 10.92], "N27": [2.92, 3.88, 3.04], "N28": [2.6, 6.42, 4.58], "N29": [2.5, 8.68, 9.62], "N30": [9.64, 3.83, 10.02], "N31": [3.97, 4.68, 9.17], "N32": [8.99, 10.16, 6.06], "N33": [3.35, 6.75, 7.4], "N34": [7.63, 6.15, 10.36], "N35": [4.21, 8.77, 4.86], "N36": [0.73, 7.76, 0.91], "N37": [2.93, 9.2, 0.6], "N38": [7.1, 5.98, 1.68], "N39": [9.95, 5.52, 0.33], "N40": [0.99, 3.45, 0.55], "O41": [4.41, 1.54, 3.95], "O42": [8.0, 5.79, 4.16], "O43": [3.06, 1.56, 1.74], "O44": [8.05, 7.36, 7.91], "O45": [10.43, 0.84, 11.08], "O46": [8.97, 2.98, 0.71], "O47": [1.92, 6.05, 10.22], "O48": [5.91, 6.26, 6.28], "O49": [10.16, 6.56, 9.58], "O50": [2.95, 5.06, 0.72], "O51": [0.26, 1.72, 2.59], "O52": [1.83, -0.13, 8.32], "O53": [3.73, 4.13, 5.65], "O54": [3.91, 1.2, 8.81], "O55": [4.19, 7.27, 2.45], "O56": [6.6, 0.81, 1.16], "O57": [8.64, 1.17, 3.49], "O58": [5.48, 5.11, 3.51], "O59": [5.2, 10.19, 2.43], "O60": [0.64, 0.15, 5.17], "O61": [4.99, 0.52, 6.43], "O62": [2.11, 8.69, 3.16], "O63": [3.95, 9.69, 7.68], "O64": [9.67, 3.47, 4.57], "O65": [7.55, 3.47, 2.97], "O66": [4.72, 9.78, 11.01], "O67": [9.97, 7.06, 2.67], "O68": [0.77, 10.41, 1.72], "O69": [10.16, 0.51, 8.09], "O70": [6.14, -0.03, 8.81], "O71": [5.58, 7.3, 8.75], "O72": [7.81, 8.03, 4.84], "O73": [7.32, 2.53, 5.41], "O74": [7.0, 8.71, 1.55], "O75": [5.14, 3.16, 1.84], "O76": [10.6, 3.35, 6.96], "O77": [6.58, 9.43, 6.66], "O78": [10.43, 9.32, 10.37], "O79": [1.26, 4.31, 5.27], "O80": [3.6, 2.69, 10.92], "O81": [8.03, 4.54, 6.93], "O82": [9.02, 9.62, 2.91], "O83": [6.49, 1.7, 10.66], "O84": [7.12, 8.82, 10.09], "O85": [5.87, 3.34, 7.69], "O86": [8.47, -0.17, 9.84], "O87": [0.91, 5.44, 2.44], "O88": [8.6, 10.68, 0.28], "O89": [8.11, 2.01, 7.83], "Si90": [10.18, 3.81, 0.02], "Si91": [-0.07, 6.49, 1.67], "Si92": [9.51, 10.56, 10.77], "Si93": [2.67, 4.69, 4.55], "Si94": [1.86, 4.35, 1.74], "Si95": [8.36, 2.63, 4.15], "Si96": [4.78, 0.11, 7.95], "Si97": [7.03, 5.05, 3.13], "Si98": [7.62, 9.53, 5.4], "Si99": [3.04, 9.82, 10.88], "Si100": [2.33, 9.36, 8.07], "Si101": [9.25, 5.5, 10.38], "Si102": [1.62, 9.0, 1.64], "Si103": [3.32, 7.76, 3.81], "Si104": [7.16, 7.45, 9.27], "Si105": [10.62, 4.28, 5.64], "Si106": [7.31, 3.11, 6.94], "Si107": [6.72, 6.01, -0.08], "Si108": [2.34, 1.04, 9.47], "Si109": [3.94, 2.45, 2.72]}}, "gap_in_hse06_ev": 4.31, "gap_in_r2scan_ev": 3.32, "levels": [{"charges": "+2/+1", "above_valence_edge_in_hse06_ev": 3.25, "below_conduction_edge_in_hse06_ev": 1.06, "above_valence_edge_in_r2scan_ev": 2.57}, {"charges": "+1/0", "above_valence_edge_in_hse06_ev": 2.21, "below_conduction_edge_in_hse06_ev": 2.1, "above_valence_edge_in_r2scan_ev": 1.51}, {"charges": "0/−1", "above_valence_edge_in_hse06_ev": 3.98, "below_conduction_edge_in_hse06_ev": 0.33, "above_valence_edge_in_r2scan_ev": 3.27}, {"charges": "−1/−2", "above_valence_edge_in_hse06_ev": 3.74, "below_conduction_edge_in_hse06_ev": 0.57, "above_valence_edge_in_r2scan_ev": 3.09}, {"charges": "+2/0", "above_valence_edge_in_hse06_ev": 2.73, "below_conduction_edge_in_hse06_ev": 1.58, "above_valence_edge_in_r2scan_ev": 2.04}, {"charges": "0/−2", "above_valence_edge_in_hse06_ev": 3.86, "below_conduction_edge_in_hse06_ev": 0.45, "above_valence_edge_in_r2scan_ev": 3.18}], "vertical_levels": [{"from_charge": "+1", "to_charge": "+2", "above_valence_edge_in_hse06_ev": 1.74, "below_conduction_edge_in_hse06_ev": 2.57}, {"from_charge": "+1", "to_charge": "0", "above_valence_edge_in_hse06_ev": 4.21, "below_conduction_edge_in_hse06_ev": 0.1}, {"from_charge": "0", "to_charge": "+1", "above_valence_edge_in_hse06_ev": -0.11, "below_conduction_edge_in_hse06_ev": 4.42, "notes_on_hse06": ["Here it lies within the valence band."]}, {"from_charge": "−1", "to_charge": "0", "above_valence_edge_in_hse06_ev": 2.91, "below_conduction_edge_in_hse06_ev": 1.4}, {"from_charge": "−2", "to_charge": "−1", "above_valence_edge_in_hse06_ev": 2.62, "below_conduction_edge_in_hse06_ev": 1.69}], "u_by_charge_in_hse06_ev": {"+1": -1.05, "0": 1.77, "−1": -0.24}, "neutral_formation_energy_as_first_relaxed_in_hse06_ev": 5.74, "neutral_formation_energy_as_first_relaxed_in_r2scan_ev": 5.94, "states_in_hse06": [{"charge": "+2", "unpaired_electrons": 0, "lowest_of_the_charges_tried_at_fermi_levels": "below 2.73 eV", "formation_energy_in_hse06_ev": -0.22, "formation_energy_in_r2scan_ev": 1.35, "correction_included_in_hse06_ev": 0.39, "O_atoms_that_moved_over_1.2_angstrom_and_may_have_moved_the_defect": 1, "unpaired_electrons_tried_in_either_method": [0], "starts": {"HSE06": 1, "r²SCAN": 11}, "largest_force_ev_per_angstrom": 0.017, "relaxed_positions_of_atoms_that_moved_over_0.15_angstrom": {"Hf1": [4.87, 10.83, 4.68], "Hf7": [7.69, 10.79, 2.15], "Hf11": [5.0, 8.46, 0.92], "Hf15": [10.73, 0.1, 3.37], "N37": [3.07, 9.24, 0.71], "O41": [4.44, 1.3, 3.84], "O44": [7.98, 7.51, 7.9], "O54": [3.91, 1.18, 8.98], "O57": [8.77, 1.25, 3.5], "O59": [6.82, 10.55, 4.12], "O60": [0.78, 0.15, 5.28], "O61": [4.85, 0.72, 6.61], "O74": [6.74, 9.01, 1.86], "O77": [6.42, 9.66, 6.42], "O79": [1.32, 4.51, 5.39], "O82": [9.17, 9.67, 2.89], "O84": [7.09, 8.74, 10.27], "Si98": [7.61, 9.66, 5.29]}}, {"charge": "+1", "unpaired_electrons": 1, "carriers": "on or beside the defect", "formation_energy_in_hse06_ev": 3.04, "formation_energy_in_r2scan_ev": 3.92, "correction_included_in_hse06_ev": 0.07, "O_atoms_that_moved_over_1.2_angstrom_and_may_have_moved_the_defect": 1, "atoms_with_most_spin": [{"atom": "Hf1", "spin": 0.28, "from_where_the_vacancy_was_made_angstrom": 2.1, "bonds": "O at 1.97, O at 1.98, O at 2.04, N at 2.10 Å"}, {"atom": "Hf7", "spin": 0.18, "from_where_the_vacancy_was_made_angstrom": 2.2, "bonds": "O at 2.00, O at 2.04, O at 2.04, O at 2.15, O at 2.19, O at 2.23 Å"}, {"atom": "Hf11", "spin": 0.1, "from_where_the_vacancy_was_made_angstrom": 4.3, "bonds": "N at 2.02, O at 2.05, O at 2.06, N at 2.10, O at 2.24 Å"}], "unpaired_electrons_tried_in_either_method": [1], "starts": {"HSE06": 1, "r²SCAN": 23}, "largest_force_ev_per_angstrom": 0.04, "relaxed_positions_of_atoms_that_moved_over_0.15_angstrom": {"Hf7": [7.48, 10.74, 2.24], "Hf11": [4.96, 8.52, 0.98], "O59": [6.82, 10.48, 4.27], "O74": [6.82, 8.87, 1.78], "O79": [1.3, 4.45, 5.34]}}, {"charge": "0", "unpaired_electrons": 0, "carriers": "on or beside the defect", "lowest_of_the_charges_tried_at_fermi_levels": "above 2.73 eV and below 3.86 eV", "formation_energy_in_hse06_ev": 5.24, "formation_energy_in_r2scan_ev": 5.43, "O_atoms_that_moved_over_1.2_angstrom_and_may_have_moved_the_defect": 1, "shortest_new_or_shortened_unbridged_contacts_between_the_films_cations": ["Hf6–Si98 at 2.83 Å"], "other_minima": [{"uncorrected_energy_over_this_in_hse06_ev": 0.49, "unpaired_electrons": 0}], "unpaired_electrons_tried_in_either_method": [0, 2], "starts": {"HSE06": 2, "r²SCAN": 33}, "largest_force_ev_per_angstrom": 0.034, "relaxed_positions_of_atoms_that_moved_over_0.15_angstrom": {"Hf18": [8.02, 10.95, 7.52], "N32": [9.03, 9.93, 5.97], "O42": [7.88, 6.07, 4.24], "O45": [10.43, 0.91, 10.89], "O65": [7.63, 3.65, 3.01], "O69": [10.13, 0.46, 7.94], "O72": [6.84, 10.55, 4.32], "O77": [6.64, 9.29, 6.52], "O86": [8.48, -0.25, 9.7], "O88": [8.63, 10.78, 0.16], "Si98": [7.67, 9.3, 5.17]}}, {"charge": "−1", "unpaired_electrons": 1, "carriers": "on or beside the defect", "formation_energy_in_hse06_ev": 9.22, "formation_energy_in_r2scan_ev": 8.7, "correction_included_in_hse06_ev": 0.2, "O_atoms_that_moved_over_1.2_angstrom_and_may_have_moved_the_defect": 1, "shortest_new_or_shortened_unbridged_contacts_between_the_films_cations": ["Hf6–Si98 at 2.74 Å"], "atoms_with_most_spin": [{"atom": "Hf6", "spin": 0.24, "from_where_the_vacancy_was_made_angstrom": 3.3, "bonds": "O at 1.93, O at 2.11, O at 2.19, O at 2.21, N at 2.31, Si at 2.74 Å"}, {"atom": "Si98", "spin": 0.17, "from_where_the_vacancy_was_made_angstrom": 1.7, "bonds": "O at 1.72, N at 1.73, O at 1.80, Hf at 2.74, Hf at 3.22 Å"}, {"atom": "Hf3", "spin": 0.14, "from_where_the_vacancy_was_made_angstrom": 4.8, "bonds": "O at 1.96, O at 1.98, N at 2.08, O at 2.14, O at 2.48, Si at 3.22 Å"}, {"atom": "Hf7", "spin": 0.1, "from_where_the_vacancy_was_made_angstrom": 1.9, "bonds": "O at 2.00, O at 2.04, O at 2.07, O at 2.10, O at 2.13, O at 2.33, O at 2.83 Å"}], "unpaired_electrons_tried_in_either_method": [1], "starts": {"HSE06": 1, "r²SCAN": 33}, "largest_force_ev_per_angstrom": 0.047, "relaxed_positions_of_atoms_that_moved_over_0.15_angstrom": {"Hf5": [0.05, 10.44, 6.51], "Hf6": [8.09, 7.76, 2.88], "Hf7": [7.24, 10.61, 2.43], "Hf18": [7.98, 10.99, 7.43], "N32": [9.0, 9.96, 5.9], "O41": [4.26, 1.48, 3.94], "O42": [7.86, 6.02, 4.22], "O45": [10.46, 0.95, 10.74], "O51": [0.17, 1.75, 2.41], "O65": [7.63, 3.62, 2.99], "O69": [10.12, 0.49, 7.86], "O72": [6.78, 10.73, 4.47], "O74": [7.01, 8.82, 1.41], "O77": [6.6, 9.29, 6.5], "O78": [10.57, 9.4, 10.22], "O82": [9.05, 9.74, 2.79], "O86": [8.49, -0.29, 9.58], "O88": [8.74, 10.8, 0.03], "Si92": [9.58, 10.62, 10.49], "Si98": [7.62, 9.27, 5.12]}}, {"charge": "−2", "unpaired_electrons": 0, "carriers": "on or beside the defect", "lowest_of_the_charges_tried_at_fermi_levels": "above 3.86 eV", "formation_energy_in_hse06_ev": 12.96, "formation_energy_in_r2scan_ev": 11.79, "correction_included_in_hse06_ev": 0.69, "O_atoms_that_moved_over_1.2_angstrom_and_may_have_moved_the_defect": 1, "shortest_new_or_shortened_unbridged_contacts_between_the_films_cations": ["Hf6–Si98 at 2.67 Å", "Hf3–Si98 at 2.82 Å"], "unpaired_electrons_tried_in_either_method": [0], "starts": {"HSE06": 1, "r²SCAN": 30}, "largest_force_ev_per_angstrom": 0.043, "relaxed_positions_of_atoms_that_moved_over_0.15_angstrom": {"Hf1": [4.58, 10.84, 4.4], "Hf3": [8.48, 6.34, 6.28], "Hf5": [0.09, 10.45, 6.48], "Hf6": [8.1, 7.77, 2.86], "Hf7": [7.16, 10.63, 2.69], "Hf8": [6.83, -0.47, 10.96], "Hf9": [1.22, 1.31, 0.78], "Hf18": [7.97, 11.0, 7.32], "N32": [9.05, 9.94, 5.87], "O41": [4.03, 1.52, 3.94], "O42": [7.9, 5.98, 4.22], "O43": [2.9, 1.68, 1.64], "O45": [10.46, 0.96, 10.62], "O51": [0.1, 1.72, 2.36], "O54": [3.97, 1.16, 8.97], "O56": [6.82, 0.67, 1.28], "O59": [5.06, 10.11, 2.54], "O61": [4.56, 0.58, 6.5], "O69": [10.14, 0.52, 7.8], "O70": [6.18, -0.06, 8.63], "O72": [6.47, 11.21, 4.44], "O73": [7.25, 2.73, 5.41], "O77": [6.63, 9.3, 6.44], "O78": [10.62, 9.4, 10.07], "O82": [9.04, 9.74, 2.72], "O86": [8.48, -0.34, 9.47], "O88": [8.83, 10.77, -0.09], "Si92": [9.61, 10.6, 10.34], "Si98": [7.82, 8.89, 5.26]}}]}